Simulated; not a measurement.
{"formula": "YRhZn", "space_group": "Pnma", "property": "Bader charges", "method": {"name": "r²SCAN, with Bader's analysis of the density", "program": "our DFT code", "known_error": "In our tests on over 100 crystals, our DFT code's and VASP's mean charges of an element differed by 0.01 e in the median, and by about 0.3 e at most, in perchlorates, where our DFT code's match a calculation with all the electrons."}, "notes": ["A Bader charge is not an oxidation state: in a salt it's usually smaller, and in an alloy it also counts how the atoms share the space.", "Our own script averages the atoms' charges, and gives any maximum of the density on a bond between two like atoms of a non-metal or metalloid to those atoms.", "Electrons between the atoms, as in an electride, count as an atom's unless the density has a maximum there."], "caution": "The crystal's structure or ground state is in some doubt; see the notes after the results.", "values": {"mean_charges_e": {"Y": 1.65, "Rh": -1.53, "Zn": -0.12}, "mean_basin_volumes_Å3": {"Y": 15.2, "Rh": 24.6, "Zn": 16.2}}, "structure": {"cell": {"a": 6.912, "b": 4.056, "c": 7.993}, "sites": [["Y", "4c", 0.0347, 0.25, 0.1859], ["Rh", "4c", 0.2605, 0.25, 0.8801], ["Zn", "4c", 0.1409, 0.25, 0.5652]], "relaxed_in": "r²SCAN", "starting_structure": "a calculated one from the Materials Project"}, "ground_state": {"method": "r²SCAN", "program": "our DFT code", "energy_above_hull_meV_per_atom": 0, "magnetic_order": "none"}, "notes_on_the_results": {"notes": ["The remaining notes are on the crystal's structure and ground state.", "Learned potentials relaxed some other structures of this formula and put them higher, and DFT didn't calculate them, so one may still be lower."]}, "run_times": {"this_property": ["Our DFT code, r²SCAN single point with Bader charges (12 atoms, 400 k-points): 13 s on 16 vCPUs (AMD EPYC)."]}}